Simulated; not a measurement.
{"formula": "Ti3ZnO", "space_group": "Cmcm", "property": "vacancy", "of": {"defect": "O vacancy", "charge": 0}, "method": {"name": "r²SCAN supercell, relaxed in a fixed cell", "program": "dft", "known_error": "In 25 pure metals the vacancy's energy was 0.3 eV from the measured one on average and up to 1.1 eV off, and O's in twelve oxides 0.8 eV and up to 1.9; no alloy or metallic compound was checked, and of magnetic compounds only two oxides, whose O vacancies were 0.3 and 0.9 eV too high."}, "notes": ["It is in a supercell of 50 atoms that repeats every 9.3 Å.", "In the compound the chemical potential of O is at most its element's, and wherever it is lower, the vacancy costs less by as much."], "structure": {"cell": {"a": 3.078, "b": 10.456, "c": 8.321}, "sites": [["Ti", "4c", 0, 0.0411, 0.25], ["Ti", "8f", 0, 0.3711, 0.0384], ["Zn", "4c", 0, 0.7488, 0.25], ["O", "4a", 0, 0, 0]], "relaxed_in": "r²SCAN", "starting_structure": "a calculated one from the Open Quantum Materials Database"}, "values": {"formation_energy_with_its_atom_put_in_its_element_eV": 6.3, "the_same_with_no_atom_moved_eV": 6.38, "element_as": "O₂ molecules", "change_of_net_moment_muB": 0.0}, "ground_state": {"method": "r²SCAN", "program": "dft", "energy_above_hull_meV_per_atom": 0, "magnetic_order": "none"}, "notes_on_the_results": {"notes": ["Relaxing moves the nearest atoms: 6 Ti by between 0.10 Å inwards and 0.06 Å outwards.", "A learned potential (PET-OMat) gave DFT its first guess, and found no other low minimum by pushing the atoms around this vacancy."]}, "run_times": {"this_property": ["The learned potential PET-OMat, relaxations of a supercell with a vacancy (49 atoms, 1 defect position): 29 s on 16 vCPUs (AMD EPYC).", "r²SCAN relaxation in a fixed cell, 2 runs (3×3×3 k-mesh): 49 s (50 atoms, 4 steps) and 52 s (49 atoms, 5 steps) on 16 vCPUs (Intel Xeon).", "r²SCAN single point, 5 runs: from 23 s (49 atoms, 3×3×3 k-mesh) to 2.6 min (49 atoms, 240 k-points) on 16 vCPUs, summing to 5.4 min.", "r²SCAN single point (10 atoms, 135 k-points): 9 s on 4 vCPUs (Intel Xeon Platinum 8488C).", "Together these used 2.0 vCPU-hours.", "Its runs, timed or not, include those on the perfect crystal, but not any shared ones behind its element's energy."]}}